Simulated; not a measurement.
{"formula": "Sr2YAlS5", "space_group": "Cmc2_1", "property": "spontaneous polarisation and its reversal", "method": {"name": "r²SCAN, by the Berry phase along a path from a relaxed non-polar structure, at 0 K", "program": "The DFT code, with our own scripts for that structure, the path, the branch and the barrier", "known_error": "In our tests on 22 ferroelectric phases, the polarisation at 0 K was typically 28% from the one measured at finite temperature and usually too high, by half or more in all five with barriers under 5 meV per atom. At worst it was 6.6 times the measured one in SrBi₂Ta₂O₉ and 3.5 times in Sn₂P₂S₆, or 1.9 and 2.3 times other published values, which we took up only after seeing those misses. No measurement tests the barrier or the field."}, "notes": ["The polarisation is the change from the reference, a non-polar structure halfway to the reversed crystal, on the one branch that the Berry phase follows over 6 points of a path from there to the crystal, which are interpolated and not relaxed. It is the charge that this route carries, and one that moves other atoms, or turns whole molecules, can give another size or the opposite sign.", "The reference was relaxed with its symmetry held, and is given with its own axes, origin and order of sites.", "The ideal field comes from the path's steepest slope of the energy against the polarisation, with the whole crystal turning over at once. Real crystals switch at far lower fields, by moving the walls between domains, if they don't break down first.", "References were sought only in the crystal's primitive cell. An antipolar order that needs a larger cell wasn't tried, and could lie far lower, even below the crystal.", "The remaining notes are on the crystal's structure and ground state.", "The gap in r²SCAN is typically 20 to 30% too narrow, by our tests."], "caution": "Some of these results are doubtful; see the notes after them.", "values": {"spontaneous_polarisation_μC_per_cm2": 31.6, "switching_barrier_upper_bound_meV_per_atom": 182, "polar_well_depth_upper_bound_meV_per_atom": 171, "ideal_switching_field_upper_bound_MV_per_cm": 97.1, "its_components_along_the_axes_μC_per_cm2": {"c": 31.6}, "quanta_between_branches_μC_per_cm2": {"c": 46.0}, "shifts_along_the_polarisation_Å": {"Sr1": 0.33, "Sr2": 0.1, "Y": -0.1, "Al": 1.15, "S1": -0.06, "S2": -0.1, "S3": 0.0, "S4": 0.18, "S5": -0.02}, "reference_band_gap_eV": 1.43, "reference_energy_above_the_crystal_meV_per_atom": 171, "reference_structure": {"space_group": "Cmcm", "cell": {"a": 4.046, "b": 19.353, "c": 11.39}, "sites": [["Sr", "8f", 0, 0.404, 0.0635], ["Y", "4c", 0, 0.7249, 0.25], ["Al", "4c", 0, 0.093, 0.25], ["S", "4a", 0, 0, 0], ["S", "4c", 0, 0.5424, 0.25], ["S", "4c", 0, 0.8555, 0.25], ["S", "8f", 0, 0.1804, 0.1035]]}}, "structure": {"cell": {"a": 3.943, "b": 17.657, "c": 12.423}, "sites": [["Sr", "4a", 0, 0.1146, 0], ["Sr", "4a", 0, 0.1262, 0.3548], ["Y", "4a", 0, 0.2066, 0.6523], ["Al", "4a", 0, 0.4437, 0.253], ["S", "4a", 0, 0.0427, 0.6549], ["S", "4a", 0, 0.2935, 0.0056], ["S", "4a", 0, 0.3196, 0.3066], ["S", "4a", 0, 0.3547, 0.6745], ["S", "4a", 0, 0.4975, 0.9086]], "relaxed_in": "r²SCAN", "starting_structure": "a calculated one from the Alexandria database"}, "ground_state": {"method": "r²SCAN", "program": "dft", "energy_above_hull_meV_per_atom": 20, "magnetic_order": "none"}, "notes_on_the_results": {"notes": ["The shifts of the crystal's sites run from the reference to the crystal, and are measured from the mean of the S atoms. The largest shift in any direction is 1.32 Å, of Al.", "The path has a hump, 67% of the way from the crystal to the reference. It may be far smaller or absent on a better path, and another route could be easier. Without the hump, the barrier would be the reference's own height.", "The path has a gap at every point that was calculated.", "The search went on to far references, which take a large shear, or a shift of over 1.2 Å for some atom or 0.56 Å as a root mean square. Their paths' values are printed only for comparison, since a real crystal may well not switch by so long a route.", "A far one, in space group C2/c, lies 296 meV per atom above the crystal. Its unrelaxed path's barrier is 485 meV per atom, and it carries 60.4 μC/cm²."]}, "run_times": {"this_property": ["r²SCAN relaxation, 2 runs (18 atoms): 23 s (24 k-points, 10 steps) and 28 s (20 k-points, 2 steps) on 4 vCPUs.", "r²SCAN relaxation, 2 runs (18 atoms, 24 k-points): 5 s (2 steps) and 18 s (10 steps) on 16 vCPUs.", "r²SCAN single point (18 atoms, 80 k-points): 21 s on 4 vCPUs (AMD EPYC).", "r²SCAN single point (18 atoms, 120 k-points): 20 s on 16 vCPUs (Intel Xeon).", "r²SCAN single point with band energies, 3 runs (18 atoms): from 14 s (24 k-points, bands at 31 k-points) to 22 s (24 k-points, bands at 67 k-points) on 16 vCPUs (Intel Xeon), summing to 57 s.", "r²SCAN single point with band energies (18 atoms, 20 k-points, bands at 9 k-points): 24 s on 4 vCPUs (Intel Xeon).", "r²SCAN single point with Berry-phase polarisation, 16 runs (18 atoms, 147 k-points): 10 to 41 s each on 16 vCPUs, summing to 6.3 min.", "Together these used 2.2 vCPU-hours."]}}